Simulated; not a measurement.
{"series": "Ions by the loss of F from MF3(SMe2), in the gas", "what_changes": "the central atom, M", "about": "These values are gathered from the members' own records, and the series may have further members that aren't given here. A pair of members is compared in the methods that have both. The methods disagree on it if two put it in opposite orders, each by more than any stated margin, and it's otherwise too close to tell if one is within that margin. Signs are counted likewise. A percentage is null where the mean size is within the margin. Agreement between methods doesn't show that they're right.", "quantities": [{"quantity": "the threshold at 0 K of dissociative attachment, with the electron on what is lost, in eV", "methods_and_checks": ["A threshold is the least energy that an electron has to bring for the parts at rest, with no barrier or resonance calculated, and a negative one means that the step gives out energy. Single points in PySCF, in a triple-zeta basis with diffuse functions (quadruple zeta for CCSD(T)), on ωB97X-D3(BJ) structures, with a shared spin–orbit shift and, unless the value is vertical, zero-point energy. A member may never have been made. Each ion has the lowest form that any start reached. Other isomers weren't searched for, and may lie lower. Thresholds of attachment aren't checked against measurements."], "members": [{"member": "e⁻ + BF3(SMe2) → BF2(SMe2) + F⁻", "ωB97M-V": 3.94, "PBE0-D3(BJ)": 3.74, "r²SCAN-D4": 3.71, "B2GP-PLYP-D3(BJ)": 3.79, "CCSD(T)": 3.88}, {"member": "e⁻ + AlF3(SMe2) → AlF2(SMe2) + F⁻", "ωB97M-V": 3.74, "PBE0-D3(BJ)": 3.54, "r²SCAN-D4": 3.59, "B2GP-PLYP-D3(BJ)": 3.65, "CCSD(T)": 3.74}, {"member": "e⁻ + GaF3(SMe2) → GaF2(SMe2) + F⁻", "ωB97M-V": 2.15, "PBE0-D3(BJ)": 2.13, "r²SCAN-D4": 2.14, "B2GP-PLYP-D3(BJ)": 2.2, "CCSD(T)": 2.31}, {"member": "e⁻ + InF3(SMe2) → InF2(SMe2) + F⁻", "ωB97M-V": 1.37, "PBE0-D3(BJ)": 1.33, "r²SCAN-D4": 1.34, "B2GP-PLYP-D3(BJ)": 1.33, "CCSD(T)": 1.45}], "agreement": {"margin": 0.05, "all methods": {"on_each_member's_sign": {"agree": 4, "disagree": 0}, "on_each_pair's_order": {"agree": 6, "disagree": 0}}, "PBE0-D3(BJ) against ωB97M-V": {"on_each_member's_sign": {"agree": 4, "disagree": 0}, "on_each_pair's_order": {"agree": 6, "disagree": 0}, "mean_difference": -0.115, "mean_absolute_difference_as_percent_of_the_mean_size": 4.1, "mean_absolute_difference_in_changes_between_members_as_percent_of_their_mean_size": 7.5}, "r²SCAN-D4 against ωB97M-V": {"on_each_member's_sign": {"agree": 4, "disagree": 0}, "on_each_pair's_order": {"agree": 6, "disagree": 0}, "mean_difference": -0.105, "mean_absolute_difference_as_percent_of_the_mean_size": 3.8, "mean_absolute_difference_in_changes_between_members_as_percent_of_their_mean_size": 8.4}, "B2GP-PLYP-D3(BJ) against ωB97M-V": {"on_each_member's_sign": {"agree": 4, "disagree": 0}, "on_each_pair's_order": {"agree": 6, "disagree": 0}, "mean_difference": -0.0575, "mean_absolute_difference_as_percent_of_the_mean_size": 2.9, "mean_absolute_difference_in_changes_between_members_as_percent_of_their_mean_size": 7.0}, "CCSD(T) against ωB97M-V": {"on_each_member's_sign": {"agree": 4, "disagree": 0}, "on_each_pair's_order": {"agree": 6, "disagree": 0}, "mean_difference": 0.045, "mean_absolute_difference_as_percent_of_the_mean_size": 2.7, "mean_absolute_difference_in_changes_between_members_as_percent_of_their_mean_size": 8.0}}}, {"quantity": "the threshold at 0 K of dissociative ionisation, in eV", "methods_and_checks": ["A threshold is the least energy that an electron has to bring for the parts at rest, with no barrier or resonance calculated, and a negative one means that the step gives out energy. Single points in PySCF, in a triple-zeta basis with diffuse functions (quadruple zeta for CCSD(T)), on ωB97X-D3(BJ) structures, with a shared spin–orbit shift and, unless the value is vertical, zero-point energy. A member may never have been made. Each ion has the lowest form that any start reached. Other isomers weren't searched for, and may lie lower. The check that follows covers only the members that are marked as within it. On 16 measured thresholds of dissociative ionisation (of halomethanes, three hydrides and three carbonyls), ωB97M-V is off by a mean of 0.25 eV (2.1%), which passes the limit of 3% that was set beforehand, as do its trends."], "members": [{"member": "e⁻ + BF3(SMe2) → BF2(SMe2)⁺ + F + 2 e⁻", "ωB97M-V": 12.39, "PBE0-D3(BJ)": 12.28, "r²SCAN-D4": 12.4, "B2GP-PLYP-D3(BJ)": 12.34, "CCSD(T)": 12.45}, {"member": "e⁻ + AlF3(SMe2) → AlF2(SMe2)⁺ + F + 2 e⁻", "ωB97M-V": 13.08, "PBE0-D3(BJ)": 12.94, "r²SCAN-D4": 13.1, "B2GP-PLYP-D3(BJ)": 13.07, "CCSD(T)": 13.19}, {"member": "e⁻ + GaF3(SMe2) → GaF2(SMe2)⁺ + F + 2 e⁻", "ωB97M-V": 12.35, "PBE0-D3(BJ)": 12.19, "r²SCAN-D4": 12.37, "B2GP-PLYP-D3(BJ)": 12.35, "CCSD(T)": 12.47}, {"member": "e⁻ + InF3(SMe2) → InF2(SMe2)⁺ + F + 2 e⁻", "ωB97M-V": 11.95, "PBE0-D3(BJ)": 11.77, "r²SCAN-D4": 11.94, "B2GP-PLYP-D3(BJ)": 11.93, "CCSD(T)": 12.04}], "agreement": {"margin": 0.05, "all methods": {"on_each_member's_sign": {"agree": 4, "disagree": 0}, "on_each_pair's_order": {"agree": 5, "disagree": 0, "too_close_to_tell": 1}}, "PBE0-D3(BJ) against ωB97M-V": {"on_each_member's_sign": {"agree": 4, "disagree": 0}, "on_each_pair's_order": {"agree": 5, "disagree": 0, "too_close_to_tell": 1}, "mean_difference": -0.148, "mean_absolute_difference_as_percent_of_the_mean_size": 1.2, "mean_absolute_difference_in_changes_between_members_as_percent_of_their_mean_size": 6.7}, "r²SCAN-D4 against ωB97M-V": {"on_each_member's_sign": {"agree": 4, "disagree": 0}, "on_each_pair's_order": {"agree": 5, "disagree": 0, "too_close_to_tell": 1}, "mean_difference": 0.01, "mean_absolute_difference_as_percent_of_the_mean_size": 0.1, "mean_absolute_difference_in_changes_between_members_as_percent_of_their_mean_size": 2.9}, "B2GP-PLYP-D3(BJ) against ωB97M-V": {"on_each_member's_sign": {"agree": 4, "disagree": 0}, "on_each_pair's_order": {"agree": 5, "disagree": 0, "too_close_to_tell": 1}, "mean_difference": -0.02, "mean_absolute_difference_as_percent_of_the_mean_size": 0.2, "mean_absolute_difference_in_changes_between_members_as_percent_of_their_mean_size": 4.7}, "CCSD(T) against ωB97M-V": {"on_each_member's_sign": {"agree": 4, "disagree": 0}, "on_each_pair's_order": {"agree": 5, "disagree": 0, "too_close_to_tell": 1}, "mean_difference": 0.095, "mean_absolute_difference_as_percent_of_the_mean_size": 0.8, "mean_absolute_difference_in_changes_between_members_as_percent_of_their_mean_size": 5.8}}}, {"quantity": "the threshold at 0 K of dissociative attachment, with the electron on what remains, in eV", "methods_and_checks": ["A threshold is the least energy that an electron has to bring for the parts at rest, with no barrier or resonance calculated, and a negative one means that the step gives out energy. Single points in PySCF, in a triple-zeta basis with diffuse functions (quadruple zeta for CCSD(T)), on ωB97X-D3(BJ) structures, with a shared spin–orbit shift and, unless the value is vertical, zero-point energy. A member may never have been made. Each ion has the lowest form that any start reached. Other isomers weren't searched for, and may lie lower. Thresholds of attachment aren't checked against measurements."], "members": [{"member": "e⁻ + BF3(SMe2) → BF2(SMe2)⁻ (rearranged) + F", "note": "BF2(SMe2)⁻ has 1 stretched or broken C–S bond (2.93 Å) and 1 new B–C contact at a bonding distance (1.62 Å). So this value isn't comparable with an intact ion's. That form came from a start with a ligand already split, which anions with most other ligands didn't have.", "ωB97M-V": 2.79, "PBE0-D3(BJ)": 2.79, "r²SCAN-D4": 2.86, "B2GP-PLYP-D3(BJ)": 2.79, "CCSD(T)": 2.76}, {"member": "e⁻ + AlF3(SMe2) → AlF2(SMe2)⁻ (rearranged) + F", "note": "AlF2(SMe2)⁻ has 1 stretched or broken C–S bond (3.49 Å) and 1 new Al–C contact at a bonding distance (1.98 Å). So this value isn't comparable with an intact ion's. That form came from a start with a ligand already split, which anions with most other ligands didn't have.", "ωB97M-V": 2.71, "PBE0-D3(BJ)": 2.69, "r²SCAN-D4": 2.77, "B2GP-PLYP-D3(BJ)": 2.76, "CCSD(T)": 2.73}, {"member": "e⁻ + GaF3(SMe2) → GaF2(SMe2)⁻ (rearranged) + F", "note": "GaF2(SMe2)⁻ has 1 stretched or broken C–S bond (3.61 Å) and 1 new Ga–C contact at a bonding distance (1.99 Å). So this value isn't comparable with an intact ion's. That form came from a start with a ligand already split, which anions with most other ligands didn't have.", "ωB97M-V": 1.6, "PBE0-D3(BJ)": 1.62, "r²SCAN-D4": 1.69, "B2GP-PLYP-D3(BJ)": 1.64, "CCSD(T)": 1.63}, {"member": "e⁻ + InF3(SMe2) → InF2(SMe2)⁻ (rearranged) + F", "note": "InF2(SMe2)⁻ has 1 stretched or broken C–S bond (4.00 Å) and 1 new In–C contact at a bonding distance (2.16 Å). So this value isn't comparable with an intact ion's. That form came from a start with a ligand already split, which anions with most other ligands didn't have.", "ωB97M-V": 1.29, "PBE0-D3(BJ)": 1.29, "r²SCAN-D4": 1.39, "B2GP-PLYP-D3(BJ)": 1.27, "CCSD(T)": 1.27}], "agreement": {"margin": 0.05, "all methods": {"on_each_member's_sign": {"agree": 4, "disagree": 0}, "on_each_pair's_order": {"agree": 5, "disagree": 0, "too_close_to_tell": 1}}, "PBE0-D3(BJ) against ωB97M-V": {"on_each_member's_sign": {"agree": 4, "disagree": 0}, "on_each_pair's_order": {"agree": 6, "disagree": 0}, "mean_difference": 0.0, "mean_absolute_difference_as_percent_of_the_mean_size": 0.5, "mean_absolute_difference_in_changes_between_members_as_percent_of_their_mean_size": 2.1}, "r²SCAN-D4 against ωB97M-V": {"on_each_member's_sign": {"agree": 4, "disagree": 0}, "on_each_pair's_order": {"agree": 6, "disagree": 0}, "mean_difference": 0.08, "mean_absolute_difference_as_percent_of_the_mean_size": 3.8, "mean_absolute_difference_in_changes_between_members_as_percent_of_their_mean_size": 2.5}, "B2GP-PLYP-D3(BJ) against ωB97M-V": {"on_each_member's_sign": {"agree": 4, "disagree": 0}, "on_each_pair's_order": {"agree": 5, "disagree": 0, "too_close_to_tell": 1}, "mean_difference": 0.0175, "mean_absolute_difference_as_percent_of_the_mean_size": 1.3, "mean_absolute_difference_in_changes_between_members_as_percent_of_their_mean_size": 4.5}, "CCSD(T) against ωB97M-V": {"on_each_member's_sign": {"agree": 4, "disagree": 0}, "on_each_pair's_order": {"agree": 5, "disagree": 0, "too_close_to_tell": 1}, "mean_difference": 0.0, "mean_absolute_difference_as_percent_of_the_mean_size": 1.2, "mean_absolute_difference_in_changes_between_members_as_percent_of_their_mean_size": 3.9}}}]}